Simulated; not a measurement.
{"formula": "VSn", "space_group": "P6/mmm", "property": "magnetic moments under pressure", "method": {"name": "r²SCAN, from cells of slightly less and more volume with the shape and atoms relaxed, at 0 K", "program": "dft", "known_error": "In our tests of r²SCAN on three strongly magnetic metals, the net moment's fall with pressure was within 12% of the measured one in two of them, but three times too small in YFe₂, and in 29 crystals whose d ln m/d ln V was 1 or more, another meta-GGA found no magnetic order in half, and typically differed by a factor of two in the rest."}, "notes": ["r²SCAN can give V, Cr or Mn moments that are too large, or that the real metal lacks, and may then make it far too soft. In one test, on ten metals in which a third or more of the atoms were of those elements and had at least 1 μB, three bulk moduli were 24 to 43% below the measured ones, and the rest within 18%.", "The values leave out spin–orbit coupling.", "The remaining notes are on the crystal's structure and ground state.", "r²SCAN puts grey tin, the reference for Sn, about 0.1 eV per atom too far below white tin, the metal (against the real difference in Mehl et al., arXiv:2010.07168). So a metal's formation energy can be about 0.1 eV too high for each Sn atom, as our fit to measured intermetallics also finds, with a wide scatter. That changes its energy above the hull only where elemental Sn is a competing phase.", "A non-collinear magnetic order, of which none was calculated, may be lower.", "r²SCAN can give a metal moments that are too large, or that the real one lacks, and can choose the wrong order.", "r²SCAN's large moments on V made several metals' volumes over 5% too large in our tests."], "caution": "The crystal's structure or ground state is in some doubt; see the notes after the results.", "structure": {"cell": {"a": 5.512, "c": 4.671}, "sites": [["V", "3f", 0.5, 0, 0], ["Sn", "1a", 0, 0, 0], ["Sn", "2d", "1/3", "2/3", 0.5]], "relaxed_in": "r²SCAN", "starting_structure": "a guess, made by putting other elements into another crystal's structure, and relaxing or resizing it with learned potentials"}, "values": {"log_moment_slope_with_log_volume": 2.7, "hydrostatic_bulk_modulus_GPa": 83.7}, "ground_state": {"method": "r²SCAN", "program": "dft", "energy_above_hull_meV_per_atom": 7, "magnetic_order": "ferrimagnetic"}, "notes_on_the_results": {"notes": ["With 2% less and more volume (steps of 0.02 in ln V), and the shape and atoms relaxed, in the same magnetic order, the pressure changes by +1.74 and −1.61 GPa, which is a bulk modulus of 83.7 GPa. Each 1% of volume changes a by 0.33% and c by 0.34%.", "The integral of the spin density's size, which is 0.97 μB per atom, changes by −5.72% when squeezed and by +5.09% when stretched, so d ln m/d ln V is 2.70. The net moment changes by −0.043 and +0.038 μB per formula unit.", "The remaining notes are on the crystal's structure and ground state.", "In its magnetic order, a distortion strains the crystal by up to 0.7%, which is averaged out in the structure that is given."]}, "run_times": {"this_property": ["r²SCAN relaxation in a fixed cell, 6 runs (6 atoms, 756 k-points, spin-polarised): from 10 s (1 step) to 18 s (3 steps) on 16 vCPUs (AMD EPYC), summing to 88 s."]}}